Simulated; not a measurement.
{"series": "AlI3* → AlI2* + I* on γ-TiAl(110)", "what_changes": "the layer that covers the face", "about": "These values are gathered from the members' own records, and the series may have further members that aren't given here. A pair of members is compared in the methods that have both. The methods disagree on it if two put it in opposite orders, each by more than any stated margin, and it's otherwise too close to tell if one is within that margin. Signs are counted likewise. A percentage is null where the mean size is within the margin. Agreement between methods doesn't show that they're right.", "quantities": [{"quantity": "the top above the free molecule, in eV", "methods_and_checks": ["Plane-wave PAW DFT. rev-vdW-DF2 made the structures and vibrations, from starts that learned potentials proposed, and r²SCAN+rVV10, optB88-vdW and RPBE are single points on those structures. optB88-vdW is close kin to rev-vdW-DF2, so their agreement shows little. RPBE has no dispersion, so it binds large fragments too weakly, to the slab and to each other. A star marks what is adsorbed. Energies are electronic, with no zero-point energy unless they say so. PET-MAD ran with D3 dispersion. A covered cell keeps its whole layer, and no barrier to getting through that is counted. Against 15 barriers of small molecules on Ru, Rh, Ir and NiAl, derived from measurements (three are those of functionals that match molecular beams, one of them RPBE), the mean absolute error was 0.41 eV (46% of the mean size) in rev-vdW-DF2, 0.50 (55%) in r²SCAN+rVV10, 0.35 (39%) in optB88-vdW and 0.16 (18%) in RPBE. On average rev-vdW-DF2 put the 7 from the gas 0.56 eV (77%) too low, the 5 splittings on the surface 0.29 eV (31%) too low and the 3 recombinations 0.28 eV (22%) too high. In rev-vdW-DF2, 29 differences between them of over 0.2 eV (0.87 on average) were 58% off, and 86% had the right sign. So rev-vdW-DF2 missed our pass mark (0.2 eV and 25%, with differences under 50% off and 85% right in sign). RPBE met it. Trends between faces are barely tested. No measured case had a halogen, a precursor or a large ligand, or was on Mo or a silicide. That check is of clean faces. Among spectators only two values were checked, water's binding among O on Ru and CO's barrier to burning among O on Rh (with 0.44 of a layer, against the measured 0.5), and the mean absolute error was 0.18 eV (20% of the mean size) in rev-vdW-DF2, 0.33 (37%) in r²SCAN+rVV10, 0.18 (21%) in optB88-vdW and 0.27 (30%) in RPBE. These are too few for a pass."], "members": [{"member": "none", "note": "In DFT a rough band between a minimum of the reactants and one of the products showed no saddle above both, so the top is the highest minimum on it.", "rev-vdW-DF2": -2.3, "r²SCAN+rVV10": -2.41, "optB88-vdW": -2.27, "RPBE": -1.31}, {"member": "CH3CH(CH3)O*, 5 in the cell, or 3.7 a nm²", "note": "The Al–I distance is already 3.48 Å in the minimum before this saddle, which is past what counts as a bond. Its own record lists doubts. ", "r²SCAN+rVV10": -0.72, "optB88-vdW": -0.63, "RPBE": 2.06}, {"member": "N(CH3)2*, 6 in the cell, or 4.4 a nm²", "note": "Its own record lists doubts. ", "rev-vdW-DF2": 0.25, "r²SCAN+rVV10": 0.12, "optB88-vdW": 0.16, "RPBE": 2.43}, {"member": "CH3*, 12 in the cell, or 8.8 a nm²", "note": "Its own record lists doubts. ", "r²SCAN+rVV10": -0.53, "optB88-vdW": -0.03, "RPBE": 2.54}, {"member": "Cl*, 12 in the cell, or 8.8 a nm²", "note": "Its own record lists doubts. ", "r²SCAN+rVV10": -0.87, "optB88-vdW": -0.88, "RPBE": 0.34}, {"member": "Al*, 24 in the cell, or 17.5 a nm²", "rev-vdW-DF2": -1.62, "r²SCAN+rVV10": -1.6, "optB88-vdW": -1.67, "RPBE": -0.63}]}]}